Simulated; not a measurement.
{"title": "Zr dissolved in Ti₂N", "series": ["Guests in Ti₂N, on the Ti site", "Zr in conducting nitrides, on a metal's site"], "method": "Plane-wave PAW DFT in our DFT code, in a neutral periodic cell of the ideal crystal, of fixed size, at 0 K, with no zero-point energy or spin–orbit coupling. The learned potential PET-MAD-S 1.6 proposed starting structures, and gives none of the values. r²SCAN relaxed them with quicker settings: a 2×2×2 k-mesh, a smearing of 0.2 eV, coarser grids, larger cores for a host's late metals, and plane waves that fade out around 390 eV. r²SCAN's energies are single points at those structures, on a 6×6×6 mesh (interpolated from a coarser one) with that cutoff at 510 eV and a search for lower electronic and magnetic states, and are extrapolated from a smearing of 0.1 eV to none. PBEsol, RPBE and optB86b-vdW gave single points on the coarse mesh, with spin only where r²SCAN has moments and with those structures stretched to each one's own lattice, and take r²SCAN's correction for the mesh.", "definitions": "A solution energy is that of putting one guest atom in the crystal, and is positive where that costs energy. The guest comes from hexagonal close-packed Zr. A removed host atom goes to a reservoir at either of two limits. Each is where the host meets that pure element (hexagonal close-packed Ti; N₂ gas) or, if that comes first, where the other element's vacancies cost nothing. Each method has its own limits, which are named as in r²SCAN. These are outer bounds, which ignore antisites, the host's other compounds and any that the guest would form. A relaxation volume is by how much the defect would swell the crystal at a fixed shape (which the bulk modulus also assumes), from the cell's pressure. The strain energy is roughly what that swelling would take off the solution energy, and hasn't been taken off. A route's highest saddle includes the making of any vacancy, and so is its activation energy in equilibrium, along its easiest direction. Routes and sites that aren't listed aren't compared, and may be lower.", "known_errors": "These solution energies haven't been checked against measurements. In compounds, activation energies were on average 51% off the measured ones, and 9 of 10 were too high. That misses our mark for the values. In tests, a final mesh 1.6 times as dense moved 9 solution energies by 0.03 eV on average (0.9% of their size, and 0.06 eV at most). Cells of twice the size moved 15 solution energies by 0.05 eV on average (1.4% of their size, and 0.19 eV at most). VASP in our DFT code's place moved 9 solution energies by 0.01 eV on average (0.3% of their size, and 0.03 eV at most).", "host": {"name": "Ti₂N", "structure": "anti-rutile", "space_group": "P4_2/mnm (136)", "r²SCAN lattice constants, Å": [4.935, 4.935, 3.023], "r²SCAN bulk modulus, GPa": 217, "supercell": "96 sites, at least 11.57 Å from their images", "formation energy, eV per atom": {"r²SCAN": -1.47, "PBEsol": -1.47, "RPBE": -1.18, "optB86b-vdW": -1.45}, "r²SCAN chemical potentials, in eV from the pure elements'": {"Ti-rich": {"Ti": 0.0, "N": -4.4}, "N-rich": {"Ti": -2.2, "N": 0.0}}}, "sites": {"on the Ti site": {"solution energy, eV": {"against pure Ti": {"r²SCAN": 0.6, "PBEsol": 0.59, "RPBE": 0.5, "optB86b-vdW": 0.55}, "Ti-rich": {"r²SCAN": 0.6, "PBEsol": 0.59, "RPBE": 0.5, "optB86b-vdW": 0.55}, "N-rich": {"r²SCAN": -1.6, "PBEsol": -1.62, "RPBE": -1.27, "optB86b-vdW": -1.62}}, "agreement": "r²SCAN, PBEsol, RPBE and optB86b-vdW put its value against pure Ti from 0.50 to 0.60 eV, a spread of 17% of r²SCAN's value.", "in r²SCAN": {"guest's nearest atoms' distances, Å": {"N": [2.16, 2.18, 2.18]}, "guest's moment, μB": 0.0, "relaxation volume, Å³": 6.1, "those distances in the perfect crystal, Å": {"N": [2.07, 2.07, 2.07]}, "guest's distance from the site, Å": 0.04, "largest move of a host atom, Å": 0.12, "strain energy of the fixed cell, eV": 0.02, "atoms around the guest (x y z from it, Å)": "N -1.52 -1.53 0.00; N 1.07 1.07 1.56; N 1.07 1.07 -1.56; Ti 2.05 2.05 0.00; Ti -2.49 -0.47 -1.53; Ti -0.47 -2.49 -1.53; Ti -2.49 -0.47 1.53; Ti -0.47 -2.49 1.53; Ti -0.41 2.53 1.52; Ti 2.53 -0.41 -1.52; Ti -0.41 2.53 -1.52; Ti 2.53 -0.41 1.52; Ti 0.02 0.02 -3.04; Ti 0.02 0.02 3.04"}}}, "compared": {"Ti-rich": {"each route's highest saddle over the guest on its lowest site, eV": {"by Ti vacancies": {"r²SCAN": 6.11, "PBEsol": 6.3, "RPBE": 5.56, "optB86b-vdW": 6.06}}}, "N-rich": {"each route's highest saddle over the guest on its lowest site, eV": {"by Ti vacancies": {"r²SCAN": 3.91, "PBEsol": 4.1, "RPBE": 3.79, "optB86b-vdW": 3.89}}}}, "run_times": ["r²SCAN relaxation of the perfect supercell, in our DFT code (96 atoms): 59 s on 16 vCPUs (AMD EPYC).", "r²SCAN single points at the full cutoff, on the fine mesh with a search for lower electronic states, and on the coarse mesh, in our DFT code (96 atoms): 1,086 s on 16 vCPUs (Intel Xeon).", "single points in PBEsol, RPBE, optB86b-vdW, in our DFT code (96 atoms): 85 s on 8 vCPUs (AMD EPYC).", "relaxations of a reference crystal or molecule in each functional, in our DFT code, 8 runs (2 to 6 atoms): 7 to 43 s each on 8 vCPUs (AMD EPYC).", "a search for single sites' forms with the learned potential PET-MAD-S 1.6, which only proposes structures (96 atoms): 91 s on 4 vCPUs (Intel Xeon).", "r²SCAN relaxations of one site, in our DFT code (96 atoms): 77 s on 8 vCPUs (AMD EPYC 9755).", "r²SCAN single points at the full cutoff, on the fine mesh with a search for lower electronic states, and on the coarse mesh, in our DFT code (96 atoms): 28 s on one H100.", "single points in PBEsol, RPBE, optB86b-vdW, in our DFT code (96 atoms): 11 s on one H100."]}